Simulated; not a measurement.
{"formula": "Sr2Ir3PtAs4", "space_group": "P-4m2", "property": "electric field gradients and quadrupole couplings", "method": {"name": "r²SCAN", "program": "dft", "known_error": "These runs use the DFT code's usual PAW data, as the ground state did."}, "notes": ["The gradients are for atoms at rest. Vzz is the tensor's principal value of largest size. A coupling is the size of eQVzz/h, for the isotope's tabulated quadrupole moment Q (Stone, IAEA, INDC(NDS)-0833, 2021). A site's number counts its element's sites in the structure's order.", "Spin–orbit coupling is left out, which can move the gradients at and beside Ir and Pt. In our tests it moved some heavy elements' by next to nothing, and Bi's in Bi₂Se₃ by over half.", "The gradients are those of the magnetic state, whose order, uneven filling of the orbitals or slight distortion can give a site a gradient or an asymmetry that the structure's symmetry forbids. Where it makes a site's atoms differ, the largest is given. An NQR line leaves out the hyperfine field of that order, which would split it.", "The gradient at Ir depends on how its open d shell is filled, which spin–orbit coupling, left out here, can change. In our tests on four salts of Fe with nearly degenerate d orbitals, the splittings were mostly 1.6 to 3 times too large."], "caution": "Some of these results are doubtful; see the notes after them.", "structure": {"cell": {"a": 4.4, "c": 9.875}, "sites": [["Sr", "2g", 0, 0.5, 0.2572], ["Ir", "1a", 0, 0, 0], ["Ir", "2g", 0, 0.5, 0.6134], ["Pt", "1b", 0.5, 0.5, 0], ["As", "1c", 0.5, 0.5, 0.5], ["As", "1d", 0, 0, 0.5], ["As", "2g", 0, 0.5, 0.8634]], "relaxed_in": "r²SCAN", "starting_structure": "a calculated one from the Alexandria database"}, "values": {"sites": {"Sr": {"Vzz_1e21_V_per_m2": 0.37, "asymmetry": 0.7, "isotope": "87Sr", "quadrupole_coupling_size_MHz": 2.74, "highest_NQR_line_MHz": 0.438}, "Ir1": {"Vzz_1e21_V_per_m2": -7.83, "asymmetry": 0.0, "Vzz_axis": "along c", "isotope": "191Ir", "quadrupole_coupling_size_MHz": 155, "highest_NQR_line_MHz": 77.3}, "Ir2": {"Vzz_1e21_V_per_m2": -3.33, "asymmetry": 0.13, "Vzz_axis": "along c (towards a neighbouring As)", "isotope": "191Ir", "quadrupole_coupling_size_MHz": 65.7, "highest_NQR_line_MHz": 33.0}, "Pt": {"Vzz_1e21_V_per_m2": null}, "As1": {"Vzz_1e21_V_per_m2": -7.19, "asymmetry": 0.0, "isotope": "75As", "quadrupole_coupling_size_MHz": 54.1, "highest_NQR_line_MHz": 27.0}, "As2": {"Vzz_1e21_V_per_m2": -7.24, "asymmetry": 0.0, "isotope": "75As", "quadrupole_coupling_size_MHz": 54.4, "highest_NQR_line_MHz": 27.2}, "As3": {"Vzz_1e21_V_per_m2": 2.7, "asymmetry": 0.06, "isotope": "75As", "quadrupole_coupling_size_MHz": 20.3, "highest_NQR_line_MHz": 10.2}}}, "ground_state": {"method": "r²SCAN", "program": "dft", "energy_above_hull_meV_per_atom": 110, "magnetic_order": "antiferromagnetic", "kind_of_order_is_decided_in_this_method": false}, "notes_on_the_results": {"notes": ["In 10²¹ V/m², Vzz comes out as +6.18 (asymmetry 0.00) at Pt. That isn't given as a value, since it's what is left of large parts that cancel, on which our codes have disagreed.", "By Löwdin's projections in the DFT code, Ir1's d orbitals hold 8.13 electrons, and dxy + dx²−y² − (dxz + dyz)/2 − dz² is −0.22, with z along the axis of Vzz; Ir2's d orbitals hold 8.10 electrons, and dxy + dx²−y² − (dxz + dyz)/2 − dz² is −0.18, with z along the axis of Vzz. These counts move charge from anions to cations, so they compare only between sites with like neighbours, and to about 0.03 electron. A positive imbalance makes Vzz more positive, but uneven p orbitals, which aren't counted, often outweigh it.", "The gradient at Ir1 and Ir2 is less sure than the known error says.", "At Sr, As1, As2 and As3, a coarser mesh of k-points may change the gradient by up to a quarter, or by 0.04 × 10²¹ V/m² where it is small.", "The remaining notes are on the crystal's structure and ground state.", "The magnetic order is undecided, since the lowest states are too close to rank with confidence. DFT often gives a metal weak moments that the real one lacks, so this one's may not be real.", "The moments vanish in a run with spin–orbit coupling, so the magnetic order that is given may exist only without it."]}, "run_times": {"this_property": ["r²SCAN single point with electric field gradients (20 atoms, 500 k-points, spin-polarised): 2.0 min on 16 vCPUs (Intel Xeon).", "r²SCAN single point with electric field gradients on a coarser k-mesh as a check (20 atoms, 256 k-points, spin-polarised): 5.9 min on 4 vCPUs (Intel Xeon).", "r²SCAN single point (20 atoms, 256 k-points, spin-polarised): 57 s on 16 vCPUs (AMD EPYC).", "Together these used 70 vCPU-minutes."]}}